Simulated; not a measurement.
{"formula": "K2MgPb", "space_group": "Cmcm", "property": "Bader charges", "method": {"name": "r²SCAN, with Bader's analysis of the density", "program": "our DFT code", "known_error": "In our tests on over 100 crystals, our DFT code's and VASP's mean charges of an element differed by 0.01 e in the median, and by about 0.3 e at most, in perchlorates, where our DFT code's match a calculation with all the electrons."}, "notes": ["A Bader charge is not an oxidation state: in a salt it's usually smaller, and in an alloy it also counts how the atoms share the space.", "Our own script averages the atoms' charges, and gives any maximum of the density on a bond between two like atoms of a non-metal or metalloid to those atoms.", "The values leave out spin–orbit coupling.", "The remaining notes are on the crystal's structure and ground state.", "The ground state's two gaps alone don't show whether spin–orbit coupling has inverted the bands.", "Without spin–orbit coupling, the gap in r²SCAN of a compound of Pb, Bi or Po can be far wider than the real one, as it is in PbTe and Bi₂Te₃."], "values": {"mean_charges_e": {"K": 0.72, "Mg": 0.98, "Pb": -2.42}, "mean_basin_volumes_Å3": {"K": 27.4, "Mg": 22.4, "Pb": 82.8}}, "structure": {"cell": {"a": 11.112, "b": 8.805, "c": 6.538}, "sites": [["K", "8g", 0.1717, 0.3621, 0.25], ["Mg", "4a", 0, 0, 0], ["Pb", "4c", 0, 0.7371, 0.25]], "relaxed_in": "r²SCAN", "starting_structure": "a calculated one, made by putting other elements into a structure from the Materials Project or the Crystallography Open Database and relaxing it with the learned potential PET-OMat"}, "ground_state": {"method": "r²SCAN", "program": "our DFT code", "energy_above_hull_meV_per_atom": 0, "magnetic_order": "none"}, "run_times": {"this_property": ["Our DFT code, r²SCAN single point with Bader charges (8 atoms, 288 k-points): 19 s on 4 vCPUs (Intel Xeon)."]}}